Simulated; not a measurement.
{"formula": "InAsO4·H2O", "space_group": "P-1", "property": "surface energy and band edges", "of": {"face": "(0 1 0)", "termination": "H (out of OH), with O at 0.96 Å, H at 1.36 Å, O (out of OH) at 1.55 Å and In at 1.95 Å beneath it as cut"}, "method": {"name": "r²SCAN on a slab, with HSE06 for the band edges that are marked so", "program": "dft", "known_error": "In our tests on ten faces, ionisation energies were on average 0.4 eV off in HSE06 and 0.8 in r²SCAN, and up to 1.1 and 1.7 too low (MgO), and seven faces' affinities 0.3 and 0.4 eV off on average, and up to 0.9 and 1.2; the surface energy is untested."}, "notes": ["The cut isn't flat, but goes round some atoms.", "The slab is bare and stoichiometric. A learned potential (PET-OMat) chose its cut and starting positions, from which r²SCAN relaxed it, with its middle held. A reconstruction may have been missed.", "The remaining notes are on the crystal's structure and ground state.", "The gap in r²SCAN is typically 20 to 30% too narrow, by our tests."], "caution": "Some of these results are doubtful; see the notes after them.", "values": {"surface_energy_J_per_m2": 0.51, "ionisation_energy_eV": 7.11, "electron_affinity_eV": 3.94, "ionisation_energy_hse06_eV": 7.99, "electron_affinity_hse06_eV": 3.63, "gap_at_face_eV": 3.17, "tensile_surface_stress_averaged_over_directions_N_per_m": 0.5, "outer_atoms_move_out_from_slab_middle_A": {"H": -0.41}}, "structure": {"cell": {"a": 5.522, "b": 5.707, "c": 6.715, "alpha": 98.67, "beta": 94.57, "gamma": 107.32}, "sites": [["In", "2i", 0.1328, 0.2271, 0.219], ["H", "2i", 0.3927, 0.8622, 0.2608], ["H", "2i", 0.428, 0.8834, 0.7905], ["As", "2i", 0.2367, 0.3795, 0.7432], ["O", "2i", 0.0557, 0.262, 0.5194], ["O", "2i", 0.1453, 0.1522, 0.889], ["O", "2i", 0.1831, 0.6417, 0.8548], ["O", "2i", 0.4177, 0.0416, 0.2703], ["O", "2i", 0.4459, 0.5661, 0.2607]], "relaxed_in": "r²SCAN", "starting_structure": "a measured one from the Crystallography Open Database", "slab": {"atoms": 54, "thickness_A": 16.1, "surface_cell": {"a": 5.52, "b": 6.71, "gamma": 85.4}}}, "ground_state": {"method": "r²SCAN", "program": "dft", "energy_above_hull_meV_per_atom": 0, "magnetic_order": "none"}, "notes_on_the_results": {"notes": ["Relaxing moves H atoms by up to 1.6 Å, so the values are of a face that has rearranged, and may no longer end as it was cut.", "The cut breaks 5.4 In–O (2.22 Å) bonds per nm², besides 5.4 H···O (1.80 Å) hydrogen bonds, for the two new faces together.", "Another cut of this face gives 0.46 J/m²."]}, "run_times": {"this_property": ["The learned potential PET-OMat, first guess at the structure, which DFT may not use (18 atoms): 11 s on 4 vCPUs (AMD EPYC).", "The learned potential PET-OMat, screening and relaxations of candidate slabs, 3 runs (at most 128 atoms): from 2.2 min (1 face) to 12 min (13 faces) on 16 vCPUs, summing to 17 min.", "r²SCAN relaxation in a fixed cell, 8 runs (9 k-points, cell with vacuum): from 19 s (36 atoms, 7 steps) to 2.2 min (90 atoms, 8 steps) on 16 vCPUs (Intel Xeon), summing to 5.3 min.", "r²SCAN single point, 9 runs (cell with vacuum): from 13 s (54 atoms, 4 k-points) to 70 s (90 atoms, 12 k-points) on 16 vCPUs (Intel Xeon), summing to 4.1 min.", "r²SCAN single point, 6 runs: from 23 s (18 atoms, 60 k-points) to 56 s (36 atoms, 6 k-points, cell with vacuum) on 4 vCPUs (Intel Xeon), summing to 3.9 min.", "r²SCAN single point with band energies, 4 runs (cell with vacuum): from 52 s (54 atoms, 12 k-points, bands at 29 k-points) to 69 s (90 atoms, 12 k-points, bands at 20 k-points) on 16 vCPUs (Intel Xeon), summing to 3.9 min.", "r²SCAN single point with band energies, 2 runs (18 atoms, bands at 1 k-point): 14 s (30 k-points) and 19 s (48 k-points) on 4 vCPUs (Intel Xeon).", "HSE06 single point with band energies (18 atoms, 30 k-points, bands at 1 k-point): 14 s on 16 vCPUs (Intel Xeon).", "HSE06 single point, 4 runs (cell with vacuum): from 44 s (54 atoms, 4 k-points) to 90 s (36 atoms, 6 k-points) on 16 vCPUs (Intel Xeon), summing to 4.0 min.", "Together these used 9.5 vCPU-hours.", "These runs were for 4 cuts of its faces together."]}}